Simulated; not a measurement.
{"formula": "PbEu(OH)2Br2", "space_group": "Cm", "property": "Bader charges", "method": {"name": "r²SCAN, with Bader's analysis of the density", "program": "our DFT code", "known_error": "In our tests on over 100 crystals, our DFT code's and VASP's mean charges of an element differed by 0.01 e in the median, and by about 0.3 e at most, in perchlorates, where our DFT code's match a calculation with all the electrons."}, "notes": ["A Bader charge is not an oxidation state: in a salt it's usually smaller, and in an alloy it also counts how the atoms share the space.", "Our own script averages the atoms' charges, and gives any maximum of the density on a bond between two like atoms of a non-metal or metalloid to those atoms.", "The values leave out spin–orbit coupling.", "The remaining notes are on the crystal's structure and ground state.", "r²SCAN can make the volume of a compound of divalent Eu 5% too small.", "r²SCAN puts europium's filled 4f states too high, so the real gap may be much wider than r²SCAN's.", "With spin–orbit coupling a gap in r²SCAN is usually too narrow, so it needn't be nearer the real one than the gap without.", "r²SCAN can choose the wrong magnetic order, or give one to a crystal that really has none."], "caution": "The crystal's structure or ground state is in some doubt; see the notes after the results.", "values": {"mean_charges_e": {"Pb": 1.33, "Eu": 1.61, "O": -1.28, "H": 0.57, "Br": -0.76}, "mean_basin_volumes_Å3": {"Pb": 23.9, "Eu": 19.7, "O": 15.7, "H": 3.0, "Br": 36.3}}, "structure": {"cell": {"a": 11.528, "b": 4.058, "c": 7.467, "beta": 118.53}, "sites": [["Pb", "2a", 0, 0, 0], ["Eu", "2a", 0.3469, 0, 0.4918], ["O", "2a", 0.3797, 0, 0.8469], ["O", "2a", 0.9731, 0, 0.6672], ["H", "2a", 0.0547, 0, 0.6601], ["H", "2a", 0.3071, 0, 0.8773], ["Br", "2a", 0.6197, 0, 0.4571], ["Br", "2a", 0.7632, 0, 0.1065]], "relaxed_in": "r²SCAN", "starting_structure": "a calculated one from the Open Quantum Materials Database"}, "ground_state": {"method": "r²SCAN", "program": "our DFT code", "energy_above_hull_meV_per_atom": 0, "magnetic_order": "ferromagnetic", "kind_of_order_is_decided_in_this_method": false}, "notes_on_the_results": {"notes": ["The remaining notes are on the crystal's structure and ground state.", "Going by its formulas, the lowest mixture of competing phases holds more trivalent Eu than the crystal does. r²SCAN binds that ion too weakly, and so puts the crystal too low against that mixture.", "The magnetic order is undecided, since the lowest states are too close to rank with confidence."]}, "run_times": {"this_property": ["Our DFT code, r²SCAN single point with Bader charges (8 atoms, 288 k-points, spin-polarised): 14 s on 16 vCPUs (AMD EPYC)."]}}